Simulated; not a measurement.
{"material": "Nb₃Pt on 6H-SiC(000-1)", "family": "contacts to silicon carbide", "design": {"semiconductor": "6H-SiC", "face": "(000-1)", "contact": "Nb3Pt"}, "name": "Nb₃Pt on 6H-SiC(000-1)", "semiconductor": "6H-SiC", "semiconductor_face": "(000-1)", "contact": "Nb3Pt", "contact_structure": "relaxed from COD 1538015", "contact_space_group": "Pm-3n", "spin": "none, so any magnetic order is left out", "terminating_element": null, "segregated_element": null, "method": "Periodic cells of alternating semiconductor and contact, each with two interfaces and its own orientation of the contact, which takes the strain. The learned potential PET-MAD chose each cell's endings and arrangement. Our DFT code then relaxed all but the semiconductor's middle in r²SCAN (PAW, 480 eV). A barrier joins r²SCAN's Fermi level to the bulk's HSE06 band edges through the electrostatic potential in that middle, with spin–orbit coupling in the valence edge. It is the named face's, and the interface energy is the mean of that face's and the opposite one's. The interface energy is against the bulk semiconductor and the strained contact, whose strain energy is the learned potential's, at the chemical potentials given, which are in the middle of any range that is left free, and against the pure element for any added atoms. That with no reservoir has each cell at the potentials that favour it least, of those that the two crystals allow. A relaxation has settled once its forces are under 0.12 eV/Å and the next step promises under 0.03 eV, or once they are under 0.35 eV/Å and two steps have gained under 0.03 eV.", "check_against_measurements": {"summary": "This method failed its comparison with measurements on such contacts. Against 8 published barriers of cleanly laid or reacted contacts on bare 6H-SiC, it was 0.39 eV off (root mean square), and 0.18 eV too high on average. Seven more, on oxygen-covered 3C-SiC, were 0.71 eV too low. Over all 15, the difference between two contacts was 0.51 eV off, which is worse than the 0.41 eV of predicting none, and had the right sign in only 12 of 23 pairs that differ by 0.2 eV or more. Most compounds, and interface energies, are unchecked. The calculated gaps are 0.11 to 0.14 eV under the measured ones in Hara's thesis (Kyoto University). So these values are this method's, and aren't known to be a real contact's.", "properties": {}}, "notes": ["with one cell, the barrier is that of the arrangement found, and another search could give a different one", "on this polar face the barrier is rough, as the potential's slope in the semiconductor's middle is followed in a straight line to the face", "every interface is clean and at 0 K; the search lets the outer 3 to 4 Å of each crystal mix, which for a reactive metal can take up most or all of the contact, as that may be only 11 Å thick", "the search is short and can miss the lowest arrangement, and the barriers have no image lowering or band bending", "the k-mesh is shifted to leave out the zone's centre, so states at a band's very edge aren't sampled; a negative barrier means that the Fermi level lies in the band, and its size is rough", "VASP supplied the band edges' small steps from the k-mesh to the true extrema, and the spin–orbit shift", "the search could add or remove outer atoms, so the element that meets the contact needn't be the one that usually ends this face"], "electron_barrier_eV": 0.89, "hole_barrier_eV": 2.02, "hse06_band_gap_eV": 2.91, "interface_energy_J_per_m2": 1.57, "interface_energy_with_no_reservoir_J_per_m2": 2.0, "values_are": "means over the cells", "cells_without_a_result": 0, "barrier_standard_error_eV": 0.27, "barrier_standard_error_is": "from the 0.27 eV by which such a contact's cells usually scatter", "chemical_potentials_against_the_elements_eV": {"Si": -0.36, "C": -0.36, "Nb": -0.3, "Pt": -0.91}, "cells": [{"contact_face": "(210)", "contact_strains_percent": [6.4, 3.0], "area_angstrom2": 65.6, "formula": "C64Nb37Pt13Si72", "electron_barrier_eV": 0.89, "hole_barrier_eV": 2.02, "interface_energy_J_per_m2": 1.57, "rough_electron_barrier_at_the_opposite_face_eV": 0.69, "k_mesh": [6, 2, 1], "largest_force_eV_per_angstrom": 0.117, "relaxation_settled": true, "thickest_mixed_layer_angstrom": 0.0, "contact_atoms": 50, "contact_atoms_over_3.6_angstrom_from_the_semiconductors": 33, "structure_from_the_learned_potential": {"lattice_angstrom": [[4.615, 2.664, 0.0], [-6.153, 10.658, 0.0], [-1.149, 1.241, 35.632]], "species": ["Nb", "Nb", "Nb", "Nb", "Pt", "Nb", "Pt", "Nb", "Pt", "Nb", "Nb", "Nb", "Nb", "Nb", "Nb", "Si", "Si", "Si", "Si", "Si", "Si", "Si", "Si", "C", "C", "C", "C", "C", "C", "C", "C", "Si", "Si", "Si", "Si", "Si", "Si", "Si", "Si", "C", "C", "C", "C", "C", "C", "C", "C", "Si", "Si", "Si", "Si", "Si", "Si", "Si", "Si", "C", "C", "C", "C", "C", "C", "C", "C", "Si", "Si", "Si", "Si", "Si", "Si", "Si", "Si", "C", "C", "C", "C", "C", "C", "C", "C", "Si", "Si", "Si", "Si", "Si", "Si", "Si", "Si", "C", "C", "C", "C", "C", "C", "C", "C", "Si", "Si", "Si", "Si", "Si", "Si", "Si", "Si", "C", "C", "C", "C", "C", "C", "C", "C", "Si", "Si", "Si", "Si", "Si", "Si", "Si", "Si", "C", "C", "C", "C", "C", "C", "C", "C", "Si", "Si", "Si", "Si", "Si", "Si", "Si", "Si", "C", "C", "C", "C", "C", "C", "C", "C", "Si", "Si", "Si", "Si", "Si", "Si", "Si", "Si", "Pt", "Pt", "Nb", "Nb", "Nb", "Nb", "Nb", "Pt", "Nb", "Pt", "Nb", "Nb", "Pt", "Nb", "Nb", "Nb", "Nb", "Pt", "Nb", "Nb", "Nb", "Pt", "Nb", "Nb", "Nb", "Pt", "Nb", "Nb", "Nb", "Pt", "Nb", "Nb", "Nb", "Pt", "Nb"], "cartesian_positions_angstrom": [[1.993, 6.984, -14.873], [-0.368, 5.763, -14.826], [-0.016, 2.251, -14.793], [-3.023, 7.59, -14.796], [-4.692, 10.108, -14.773], [-1.752, 10.302, -14.51], [1.772, 4.22, -14.2], [-0.227, 8.572, -12.878], [-2.018, 6.18, -12.693], [1.668, 1.012, -12.565], [-3.144, 8.861, -12.435], [-1.48, 11.68, -12.38], [-0.173, 3.602, -12.351], [1.424, 6.182, -12.272], [3.167, 3.601, -12.25], [-1.498, 9.742, -10.446], [-3.073, 7.028, -10.442], [-0.089, 7.118, -10.389], [-4.582, 9.799, -10.381], [-1.576, 4.499, -10.35], [-3.053, 12.429, -10.339], [0.044, 1.799, -10.339], [1.514, 4.45, -10.326], [-3.056, 8.858, -9.825], [-1.506, 11.536, -9.794], [1.499, 6.243, -9.76], [-0.002, 8.877, -9.757], [3.092, 3.564, -9.76], [-4.587, 11.558, -9.749], [-0.027, 3.566, -9.746], [-1.563, 6.23, -9.681], [-3.064, 8.869, -7.909], [-1.523, 11.538, -7.889], [0.001, 8.88, -7.866], [1.519, 6.231, -7.867], [3.08, 3.56, -7.863], [-0.015, 3.562, -7.853], [-4.603, 11.548, -7.854], [-1.549, 6.224, -7.823], [-3.064, 10.65, -7.279], [-4.604, 7.997, -7.271], [-6.148, 10.655, -7.268], [1.537, 2.67, -7.26], [3.065, 5.334, -7.256], [-1.539, 8.004, -7.246], [-0.004, 5.33, -7.238], [1.528, 7.994, -7.234], [-4.609, 7.997, -5.357], [-3.07, 10.653, -5.36], [-3.081, 5.329, -5.339], [-1.539, 8.001, -5.345], [-1.541, 2.666, -5.347], [0.001, 5.33, -5.339], [0.002, -0.003, -5.353], [1.539, 2.665, -5.349], [-1.536, 11.544, -4.731], [1.542, 0.886, -4.733], [-0.001, 8.887, -4.722], [-3.077, 8.884, -4.724], [1.539, 6.216, -4.718], [-1.539, 6.22, -4.722], [3.078, 3.551, -4.728], [0.0, 3.55, -4.724], [-1.538, 11.546, -2.831], [1.538, 0.888, -2.831], [0.0, 8.882, -2.831], [-3.077, 8.882, -2.831], [1.538, 6.217, -2.831], [-1.538, 6.217, -2.831], [3.077, 3.553, -2.831], [0.0, 3.553, -2.831], [-3.077, 12.434, -2.204], [0.0, 1.776, -2.204], [-1.538, 9.77, -2.204], [-4.615, 9.77, -2.204], [0.0, 7.105, -2.204], [-3.077, 7.105, -2.204], [1.538, 4.441, -2.204], [-1.538, 4.441, -2.204], [-3.077, 12.434, -0.317], [0.0, 1.776, -0.317], [-1.538, 9.77, -0.317], [-4.615, 9.77, -0.317], [0.0, 7.105, -0.317], [-3.077, 7.105, -0.317], [1.538, 4.441, -0.317], [-1.538, 4.441, -0.317], [-4.615, 7.993, 0.307], [-3.077, 10.658, 0.307], [-3.077, 5.329, 0.307], [-1.538, 7.993, 0.307], [-1.538, 2.664, 0.307], [0.0, 5.329, 0.307], [0.0, 0.0, 0.307], [1.538, 2.664, 0.307], [-4.615, 7.993, 2.2], [-3.077, 10.658, 2.2], [-3.077, 5.329, 2.2], [-1.538, 7.993, 2.2], [-1.538, 2.664, 2.2], [0.0, 5.329, 2.2], [0.0, 0.0, 2.2], [1.538, 2.664, 2.2], [-3.077, 12.434, 2.831], [0.0, 1.776, 2.831], [-1.538, 9.77, 2.831], [-4.615, 9.77, 2.831], [0.0, 7.105, 2.831], [-3.077, 7.105, 2.831], [1.538, 4.441, 2.831], [-1.538, 4.441, 2.831], [-3.067, 12.437, 4.715], [0.009, 1.787, 4.709], [-1.538, 9.768, 4.718], [-4.619, 9.771, 4.71], [-0.003, 7.093, 4.726], [-3.089, 7.089, 4.699], [1.541, 4.447, 4.724], [-1.546, 4.431, 4.72], [-1.534, 11.549, 5.376], [1.546, 0.897, 5.338], [-0.006, 8.868, 5.363], [-3.083, 8.862, 5.304], [1.538, 6.213, 5.398], [-1.558, 6.206, 5.332], [3.091, 3.562, 5.335], [0.003, 3.561, 5.356], [-3.093, 8.832, 7.159], [-1.585, 6.206, 7.2], [3.122, 3.583, 7.207], [-4.593, 11.554, 7.215], [-0.026, 8.851, 7.255], [0.004, 3.58, 7.243], [-1.538, 11.544, 7.281], [1.532, 6.213, 7.32], [-3.088, 10.592, 7.784], [1.581, 2.701, 7.815], [-1.574, 7.962, 7.831], [-0.002, 10.624, 7.862], [0.035, 0.037, 7.873], [-0.058, 5.355, 7.868], [-1.494, 2.67, 7.902], [1.506, 7.992, 7.937], [-3.169, 10.108, 9.578], [1.752, 2.868, 9.651], [-0.484, 5.602, 9.703], [-1.549, 7.903, 9.746], [-4.531, 8.053, 9.757], [0.036, 0.333, 9.778], [-1.241, 2.477, 9.815], [-2.958, 5.364, 9.864], [-2.9, 12.048, 10.772], [1.278, 4.853, 10.98], [-1.523, 9.762, 11.511], [-4.758, 9.814, 11.707], [-1.51, 4.218, 11.721], [0.894, 2.206, 11.956], [-0.084, 7.264, 11.94], [-3.12, 7.13, 11.616], [3.271, 3.589, 12.276], [-2.783, 11.512, 13.349], [0.921, 5.224, 13.598], [-2.254, 5.487, 13.947], [-0.752, 2.843, 14.21], [-5.374, 10.76, 14.215], [-2.571, 8.698, 14.024], [-0.265, 10.039, 14.031], [2.104, 3.117, 14.816], [-0.268, 7.358, 15.077], [-2.752, 11.615, 15.918], [0.132, 1.221, 16.414], [2.067, 5.944, 16.311], [-4.42, 9.204, 16.33], [-0.265, 4.636, 16.326], [-2.906, 6.584, 16.222], [-1.512, 9.484, 16.904], [2.122, 3.099, 17.568], [-0.309, 7.428, 17.895], [-3.526, 7.691, 18.577], [-1.627, 12.334, 18.563], [-1.967, 5.044, 18.563], [-3.935, 10.978, 18.614], [-0.489, 2.329, 18.668], [0.974, 5.3, 18.938], [-1.463, 9.535, 19.682], [2.083, 3.188, 20.399]]}, "structure_relaxed_in_r2scan": {"lattice_angstrom": [[4.615, 2.664, 0.0], [-6.153, 10.658, 0.0], [-1.173, 1.339, 35.647]], "species": ["Nb", "Nb", "Nb", "Nb", "Pt", "Nb", "Pt", "Nb", "Pt", "Nb", "Nb", "Nb", "Nb", "Nb", "Nb", "Si", "Si", "Si", "Si", "Si", "Si", "Si", "Si", "C", "C", "C", "C", "C", "C", "C", "C", "Si", "Si", "Si", "Si", "Si", "Si", "Si", "Si", "C", "C", "C", "C", "C", "C", "C", "C", "Si", "Si", "Si", "Si", "Si", "Si", "Si", "Si", "C", "C", "C", "C", "C", "C", "C", "C", "Si", "Si", "Si", "Si", "Si", "Si", "Si", "Si", "C", "C", "C", "C", "C", "C", "C", "C", "Si", "Si", "Si", "Si", "Si", "Si", "Si", "Si", "C", "C", "C", "C", "C", "C", "C", "C", "Si", "Si", "Si", "Si", "Si", "Si", "Si", "Si", "C", "C", "C", "C", "C", "C", "C", "C", "Si", "Si", "Si", "Si", "Si", "Si", "Si", "Si", "C", "C", "C", "C", "C", "C", "C", "C", "Si", "Si", "Si", "Si", "Si", "Si", "Si", "Si", "C", "C", "C", "C", "C", "C", "C", "C", "Si", "Si", "Si", "Si", "Si", "Si", "Si", "Si", "Pt", "Pt", "Nb", "Nb", "Nb", "Nb", "Nb", "Pt", "Nb", "Pt", "Nb", "Nb", "Pt", "Nb", "Nb", "Nb", "Nb", "Pt", "Nb", "Nb", "Nb", "Pt", "Nb", "Nb", "Nb", "Pt", "Nb", "Nb", "Nb", "Pt", "Nb", "Nb", "Nb", "Pt", "Nb"], "cartesian_positions_angstrom": [[1.984, 6.931, -14.844], [-0.362, 5.664, -14.842], [-0.104, 2.159, -14.777], [-3.027, 7.508, -14.846], [-4.712, 10.052, -14.805], [-1.748, 10.263, -14.539], [1.691, 4.059, -14.182], [-0.292, 8.463, -12.968], [-2.104, 6.152, -12.673], [1.729, 1.055, -12.621], [-3.158, 8.828, -12.452], [-1.436, 11.704, -12.394], [-0.196, 3.579, -12.317], [1.386, 6.141, -12.256], [3.176, 3.632, -12.226], [-1.472, 9.731, -10.481], [-3.068, 7.008, -10.447], [-0.115, 7.134, -10.39], [-4.569, 9.817, -10.41], [-1.596, 4.538, -10.369], [-3.04, 12.428, -10.365], [0.075, 1.807, -10.356], [1.516, 4.46, -10.334], [-3.048, 8.861, -9.835], [-1.492, 11.538, -9.805], [1.493, 6.258, -9.764], [0.005, 8.881, -9.722], [3.108, 3.566, -9.772], [-4.571, 11.565, -9.731], [-0.028, 3.578, -9.753], [-1.561, 6.237, -9.638], [-3.062, 8.871, -7.918], [-1.516, 11.538, -7.903], [-0.0, 8.886, -7.855], [1.519, 6.237, -7.87], [3.085, 3.565, -7.877], [-0.016, 3.569, -7.862], [-4.596, 11.553, -7.854], [-1.55, 6.228, -7.805], [-3.058, 10.653, -7.275], [-4.601, 8.004, -7.258], [-6.145, 10.658, -7.269], [1.54, 2.678, -7.261], [3.066, 5.338, -7.255], [-1.541, 8.01, -7.226], [-0.0, 5.333, -7.226], [1.527, 7.995, -7.215], [-4.609, 8.001, -5.358], [-3.068, 10.656, -5.364], [-3.083, 5.329, -5.335], [-1.541, 8.004, -5.342], [-1.542, 2.668, -5.352], [0.002, 5.331, -5.339], [0.003, -0.001, -5.361], [1.54, 2.67, -5.355], [-1.536, 11.548, -4.727], [1.543, 0.89, -4.733], [-0.001, 8.89, -4.714], [-3.077, 8.888, -4.717], [1.54, 6.217, -4.711], [-1.539, 6.221, -4.716], [3.08, 3.554, -4.727], [-0.0, 3.552, -4.72], [-1.538, 11.546, -2.831], [1.538, 0.888, -2.831], [0.0, 8.882, -2.831], [-3.077, 8.882, -2.831], [1.538, 6.217, -2.831], [-1.538, 6.217, -2.831], [3.077, 3.553, -2.831], [0.0, 3.553, -2.831], [-3.077, 12.434, -2.204], [0.0, 1.776, -2.204], [-1.538, 9.77, -2.204], [-4.615, 9.77, -2.204], [0.0, 7.105, -2.204], [-3.077, 7.105, -2.204], [1.538, 4.441, -2.204], [-1.538, 4.441, -2.204], [-3.077, 12.434, -0.317], [0.0, 1.776, -0.317], [-1.538, 9.77, -0.317], [-4.615, 9.77, -0.317], [0.0, 7.105, -0.317], [-3.077, 7.105, -0.317], [1.538, 4.441, -0.317], [-1.538, 4.441, -0.317], [-4.615, 7.993, 0.307], [-3.077, 10.658, 0.307], [-3.077, 5.329, 0.307], [-1.538, 7.993, 0.307], [-1.538, 2.664, 0.307], [0.0, 5.329, 0.307], [0.0, 0.0, 0.307], [1.538, 2.664, 0.307], [-4.615, 7.993, 2.2], [-3.077, 10.658, 2.2], [-3.077, 5.329, 2.2], [-1.538, 7.993, 2.2], [-1.538, 2.664, 2.2], [0.0, 5.329, 2.2], [0.0, 0.0, 2.2], [1.538, 2.664, 2.2], [-3.077, 12.434, 2.831], [0.0, 1.776, 2.831], [-1.538, 9.77, 2.831], [-4.615, 9.77, 2.831], [0.0, 7.105, 2.831], [-3.077, 7.105, 2.831], [1.538, 4.441, 2.831], [-1.538, 4.441, 2.831], [-3.065, 12.44, 4.721], [0.014, 1.789, 4.716], [-1.534, 9.77, 4.722], [-4.616, 9.774, 4.716], [0.001, 7.098, 4.73], [-3.084, 7.092, 4.7], [1.545, 4.449, 4.728], [-1.538, 4.434, 4.723], [-1.531, 11.55, 5.371], [1.55, 0.898, 5.34], [-0.0, 8.874, 5.359], [-3.079, 8.862, 5.3], [1.544, 6.219, 5.389], [-1.554, 6.21, 5.324], [3.096, 3.564, 5.33], [0.009, 3.564, 5.357], [-3.084, 8.841, 7.156], [-1.569, 6.214, 7.196], [3.125, 3.584, 7.206], [-4.592, 11.555, 7.228], [-0.017, 8.861, 7.258], [0.016, 3.582, 7.256], [-1.534, 11.55, 7.282], [1.546, 6.222, 7.312], [-3.084, 10.591, 7.788], [1.589, 2.701, 7.825], [-1.566, 7.97, 7.826], [0.009, 10.637, 7.866], [0.035, 0.038, 7.876], [-0.043, 5.365, 7.859], [-1.488, 2.674, 7.893], [1.52, 8.004, 7.926], [-3.164, 10.114, 9.584], [1.835, 2.878, 9.665], [-0.46, 5.62, 9.692], [-1.546, 7.875, 9.737], [-4.562, 8.041, 9.766], [-0.013, 0.306, 9.792], [-1.313, 2.43, 9.805], [-2.92, 5.39, 9.852], [-2.883, 11.995, 10.809], [1.227, 4.81, 11.018], [-1.5, 9.719, 11.504], [-4.758, 9.761, 11.724], [-1.54, 4.188, 11.716], [0.824, 2.134, 11.878], [-0.054, 7.22, 11.932], [-3.086, 7.116, 11.592], [3.209, 3.553, 12.346], [-2.855, 11.474, 13.378], [0.881, 5.208, 13.648], [-2.278, 5.475, 13.958], [-0.77, 2.863, 14.205], [-5.398, 10.732, 14.194], [-2.602, 8.71, 14.03], [-0.295, 10.032, 14.001], [2.065, 3.08, 14.776], [-0.301, 7.365, 15.128], [-2.807, 11.613, 15.938], [0.102, 1.256, 16.41], [2.063, 5.929, 16.326], [-4.461, 9.21, 16.348], [-0.278, 4.603, 16.376], [-2.947, 6.566, 16.239], [-1.557, 9.496, 16.892], [2.099, 3.152, 17.556], [-0.345, 7.454, 17.937], [-3.543, 7.665, 18.573], [-1.665, 12.345, 18.56], [-2.034, 5.064, 18.542], [-3.985, 10.992, 18.611], [-0.507, 2.33, 18.686], [0.906, 5.353, 18.964], [-1.509, 9.578, 19.694], [2.03, 3.23, 20.402]]}}], "notes_on_the_results": {"notes": ["the search could add or remove atoms at the chemical potentials given, as if from a reservoir, and the interface energy includes what that gained; had the two crystals been their only source, with pure elements left over, the same cells would give 2.00 J/m², or less if those elements reacted in turn"]}, "run_times": ["structure search with the learned potential PET-MAD (186 atoms): 772 s on 16 vCPUs (AMD EPYC).", "r²SCAN relaxation in our DFT code (186 atoms): 1,127 s on 16 vCPUs (Intel Xeon).", "r²SCAN single point in our DFT code (186 atoms): 498 s on 16 vCPUs (AMD EPYC)."]}